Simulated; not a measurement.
{"formula": "BaCaMgAsP", "space_group": "Cmc2_1", "property": "relaxed structure and formation energy", "method": {"name": "r²SCAN+rVV10", "program": "dft", "known_error": "On compounds with a large volume per atom in our tests, it missed measured formation enthalpies by 0.06 eV per atom and volumes by 1.7% on average. Its competing phases and elements may have used one too. Put on one zero, their energies agreed within 0.13 meV per atom in nine of ten, but about one magnetic run in fifty ended in another state."}, "notes": ["A learned potential took the relaxation's first steps, and DFT finished it. No distortion of lower symmetry was looked for, except any that an order of spins or orbitals brings, so the crystal may be unstable against one.", "The hull is built from a list of measured and predicted phases of these elements, in the same method. Most of those were relaxed by a learned potential and then loosely by DFT, which in a few left the potential's cell as it was.", "Our list of phases has no other structure of this formula, so none was compared."], "caution": "Some of these results are doubtful; see the notes after them.", "values": {"formation_energy_eV_per_atom": -1.295, "energy_above_hull_meV_per_atom": 4, "cohesive_energy_eV_per_atom": 3.87, "band_gap_eV": 1.03, "gap_is_direct": false, "least_direct_gap_eV": 1.21, "density_g_per_cm3": 3.76, "volume_Å3_per_atom": 27.18, "magnetic_order": "none", "dimensions_of_bonding": 3, "is_polar": true, "nearest_neighbours_Å": {"Mg–P": 2.57, "Mg–As": 2.74, "Ca–P": 2.88, "Ba–P": 3.26}, "neighbours": {"Ba": "4 P (2 at 3.26, 1 at 3.27 and 1 at 3.99 Å), 2 As at 3.36 Å, 3 Mg (1 at 3.70 and 2 at 3.86 Å) and 1 Ca at 3.73 Å [BaP₄As₂ octahedron, uneven bonds, angles 80 to 105°]", "Ca": "1 P at 2.88 Å and 4 As (2 at 3.03 and 2 at 3.06 Å) [CaPAs₄ square pyramid]", "Mg": "2 P at 2.57 Å and 2 As at 2.74 and 2.75 Å [MgP₂As₂ tetrahedron, angles 95 to 117°]", "As": "2 Mg at 2.74 and 2.75 Å, 4 Ca (2 at 3.03 and 2 at 3.06 Å) and 2 Ba at 3.36 Å", "P": "2 Mg at 2.57 Å (117° apart), 1 Ca at 2.88 Å and 4 Ba (2 at 3.26, 1 at 3.27 and 1 at 3.99 Å)"}, "shortest_distances_of_other_pairs_Å": {"Ca–Mg": 3.28, "Ca–Ca": 3.7}, "lowest_mixture_of_other_formulas": [{"formula": "BaCaMgAs2", "space_group": "Cmc2_1", "share_of_atoms": 0.5, "formation_energy_eV_per_atom": -1.319, "structure_is_from": "OQMD"}, {"formula": "BaCaMgP2", "space_group": "Cmc2_1", "share_of_atoms": 0.5, "formation_energy_eV_per_atom": -1.277, "structure_is_from": "OQMD"}], "energy_above_that_mixture_meV_per_atom": 4}, "structure": {"cell": {"a": 4.394, "b": 17.381, "c": 7.118}, "sites": [["Ba", "4a", 0, 0.2018, 0], ["Ca", "4a", 0, 0.0287, 0.309], ["Mg", "4a", 0, 0.4066, 0.1412], ["As", "4a", 0, 0.4443, 0.5171], ["P", "4a", 0, 0.1613, 0.5511]], "relaxed_in": "r²SCAN+rVV10", "before_relaxation": {"source": "a calculated one from the Open Quantum Materials Database", "space_group": "Cmc2_1", "cell": {"a": 4.42, "b": 17.429, "c": 7.261}, "sites": [["Ba", "4a", 0, 0.2037, 0], ["Ca", "4a", 0, 0.0299, 0.3223], ["Mg", "4a", 0, 0.4076, 0.1547], ["As", "4a", 0, 0.4433, 0.5291], ["P", "4a", 0, 0.1606, 0.5652]]}}, "notes_on_the_results": {"notes": ["Through its 2 As and 4 P, Ba shares a face with 1 Ca, edges with 6 Ba, 1 Ca and 3 Mg, and corners with 2 Ba (Ba–P–Ba 157°), 7 Ca and 6 Mg. Through its 4 As and 1 P, Ca shares a face with 1 Ba, edges with 1 Ba, 4 Ca and 4 Mg, and corners with 7 Ba, 4 Ca (Ca–As–Ca 141°) and 2 Mg. Through its 2 As and 2 P, Mg shares edges with 3 Ba and 4 Ca, and corners with 6 Ba, 2 Ca and 4 Mg (Mg–P/As–Mg 117 to 123°).", "The formation energy is relative to bcc Ba, fcc Ca, hcp Mg, grey As and black P (measured enthalpies usually start from red P or else from white P, which lies higher).", "No moments survive from a start with parallel spins.", "The band gap is indirect, from Γ to the zone-boundary point k = (0, 1, 0). The least direct gap lies at the zone-boundary point k = (0, 1, 0). Here k is in the reciprocal axes of the conventional cell.", "At its size, the gap in r²SCAN+rVV10 is typically 20 to 40% too narrow, by our tests, and can be under half the real one."]}, "run_times": {"relaxation_and_ground_state": ["The learned potential PET-MAD, first guess at the structure, which DFT may not use (10 atoms): 13 s on 4 vCPUs (AMD EPYC).", "r²SCAN+rVV10 single point, 2 runs (10 atoms): 22 s (40 k-points, spin-polarised) and 23 s (162 k-points) on 4 vCPUs (AMD EPYC).", "r²SCAN+rVV10 relaxation (10 atoms, 40 k-points, 5 steps): 25 s on 4 vCPUs (AMD EPYC).", "r²SCAN+rVV10 single point with band energies (10 atoms, 40 k-points, bands at 63 k-points): 10 s on 16 vCPUs (AMD EPYC).", "r²SCAN+rVV10 single point with band energies (10 atoms, 40 k-points, bands at 8 k-points): 15 s on 4 vCPUs (AMD EPYC).", "Together these used 9.2 vCPU-minutes."]}}